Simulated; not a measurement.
{"series": "Capture at the levels of Lu_Hf–Sc_Hf in monoclinic HfO₂", "what_changes": "the charge", "about": "These values are gathered from the members' own records, and the series may have further members that aren't given here. A pair of members is compared in the methods that have both. The methods disagree on it if two put it in opposite orders, each by more than any stated margin, and it's otherwise too close to tell if one is within that margin. Signs are counted likewise. A percentage is null where the mean size is within the margin. Agreement between methods doesn't show that they're right.", "quantities": [{"quantity": "the level above the valence band, in eV", "methods_and_checks": ["DFT, in supercells of 120 to 224 sites, with the screened hybrid HSE06, r²SCAN with 1/ε∞ of exact exchange (DD-r²SCAN), the middle-range hybrid HISS and plain r²SCAN. Each has its own band edges and its own curves, along the line between the two charges' minima. A small v is a vacancy. HSE06's levels passed their lab check, missing 55 measured ones, mostly in Si, Ge and GaN, by 0.13 eV on average (10% of the gap), while HISS's and r²SCAN's failed it. HSE06's differences within a host missed by 0.14 eV, nearly their own mean size, its only three in oxides were about 0.4 eV too shallow, and no gate oxide or silicon nitride was checked."], "members": [{"member": "(+2/+1)", "note": "Its own record has further notes. It's outside the gap in r²SCAN. The search for starts, in HSE06 or r²SCAN, met a state well under its own lowest Lu_Hf–Sc_Hf(+2), at this charge or another, in which the host had rearranged further or another defect had formed. That state wasn't taken as a start. The search for starts, in HSE06 or r²SCAN, met a state well under its own lowest Lu_Hf–Sc_Hf(+1), at this charge or another, in which the host had rearranged further or another defect had formed. That state wasn't taken as a start.", "HSE06": 0.26, "DD-r²SCAN": 0.73, "HISS": 0.69, "r²SCAN": -0.26}, {"member": "(+1/0)", "note": "Its own record has further notes. It's outside the gap in r²SCAN. The search for starts, in HSE06 or r²SCAN, met a state well under its own lowest Lu_Hf–Sc_Hf(+1), at this charge or another, in which the host had rearranged further or another defect had formed. That state wasn't taken as a start."}, {"member": "(-1/-2)", "note": "-1 is never the stable charge. Its own record has further notes.", "HSE06": 0.97, "DD-r²SCAN": 1.47, "HISS": 1.54, "r²SCAN": 0.35}]}, {"quantity": "the mean of the two charges' relaxation energies, in eV"}, {"quantity": "the classical barrier to capturing a hole, in eV, where the level is in the gap and the curves give one under 2.5", "methods_and_checks": ["DFT, in supercells of 120 to 224 sites, with the screened hybrid HSE06, r²SCAN with 1/ε∞ of exact exchange (DD-r²SCAN), the middle-range hybrid HISS and plain r²SCAN. Each has its own band edges and its own curves, along the line between the two charges' minima. A small v is a vacancy. These missed their lab check: half of 16 in HSE06 were 0.12 to 2.3 eV where the measured activation energy is under 0.09, so a high one doesn't show that the real capture is slow."], "members": [{"member": "(+2/+1)", "note": "Its own record has further notes. HSE06's, DD-r²SCAN's and HISS's rest on an extended curve.", "DD-r²SCAN": 0.03, "HISS": 0.08}, {"member": "(+1/0)", "note": "Its own record has further notes. HSE06's, DD-r²SCAN's and HISS's rest on an extended curve."}, {"member": "(-1/-2)", "note": "-1 is never the stable charge. Its own record has further notes. HSE06's, DD-r²SCAN's, HISS's and r²SCAN's rest on an extended curve.", "HSE06": 0.0}]}]}